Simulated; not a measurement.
{"formula": "Ca2TiVO6", "space_group": "C2/m", "property": "electric field gradients and quadrupole couplings", "method": {"name": "r²SCAN+U (U = 1.4 eV on Ti and 1 eV on V)", "program": "dft", "known_error": "In our tests on 74 crystals, none a known magnet or with a U, 83 quadrupole couplings lay typically 10% from the measured ones, but small ones can be far off, and in four salts with nearly degenerate d orbitals Fe's Mössbauer splittings were mostly 1.6 to 3 times too large."}, "notes": ["The gradients are for atoms at rest. Vzz is the tensor's principal value of largest size. A coupling is the size of eQVzz/h, for the isotope's tabulated quadrupole moment Q (Stone, IAEA, INDC(NDS)-0833, 2021). A site's number counts its element's sites in the structure's order.", "The gradients are those of the magnetic state, whose order, uneven filling of the orbitals or slight distortion can give a site a gradient or an asymmetry that the structure's symmetry forbids. Where it makes a site's atoms differ, the largest is given. An NQR line leaves out the hyperfine field of that order, which would split it.", "The remaining notes are on the crystal's structure and ground state.", "r²SCAN+U can choose the wrong magnetic order, or give one to a crystal that really has none.", "A U can give moments to a compound with one d electron that really has none, as it does the metal SrVO₃, and VO₂, whose ions really pair."], "caution": "The crystal's structure or ground state is in some doubt; see the notes after the results.", "values": {"sites": {"Ca": {"Vzz_1e21_V_per_m2": -1.88, "asymmetry": 0.21, "isotope": "43Ca", "quadrupole_coupling_size_MHz": 1.86, "highest_NQR_line_MHz": 0.396}, "Ti": {"Vzz_1e21_V_per_m2": 2.89, "asymmetry": 0.34, "isotope": "49Ti", "quadrupole_coupling_size_MHz": 17.2, "highest_NQR_line_MHz": 3.65}, "V": {"Vzz_1e21_V_per_m2": 5.58, "asymmetry": 0.08, "Vzz_axis": "towards a neighbouring O", "isotope": "51V", "quadrupole_coupling_size_MHz": 7.01, "highest_NQR_line_MHz": 1.5}, "O1": {"Vzz_1e21_V_per_m2": 2.17, "asymmetry": 0.7, "isotope": "17O", "quadrupole_coupling_size_MHz": 1.34, "highest_NQR_line_MHz": 0.374}, "O2": {"Vzz_1e21_V_per_m2": 3.13, "asymmetry": 0.57, "isotope": "17O", "quadrupole_coupling_size_MHz": 1.94, "highest_NQR_line_MHz": 0.55}}}, "structure": {"cell": {"a": 9.222, "b": 5.422, "c": 5.431, "beta": 125.8}, "sites": [["Ca", "4i", 0.2499, 0, 0.7628], ["Ti", "2a", 0, 0, 0], ["V", "2d", 0, 0.5, 0.5], ["O", "4i", 0.2576, 0, 0.3388], ["O", "8j", 0.0447, 0.2493, 0.7963]], "relaxed_in": "r²SCAN+U (U = 1.4 eV on Ti and 1 eV on V)", "starting_structure": "a calculated one from the Alexandria database"}, "ground_state": {"method": "r²SCAN+U", "program": "dft", "energy_above_hull_meV_per_atom": 17, "magnetic_order": "antiferromagnetic"}, "notes_on_the_results": {"notes": ["By Löwdin's projections, V's d orbitals hold 3.16 electrons, and dxy + dx²−y² − (dxz + dyz)/2 − dz² is +0.60, with z along the axis of Vzz. These counts move charge from anions to cations, so they compare only between sites with like neighbours, and to about 0.03 electron. A positive imbalance makes Vzz more positive, but uneven p orbitals, which aren't counted, often outweigh it.", "The remaining notes are on the crystal's structure and ground state.", "Another structure of this formula, one from Alexandria in space group P2_1/c, lies 11 meV per atom below the crystal.", "The electrons with a U may settle in several states, and this is the lowest that a search found in this cell."]}, "run_times": {"this_property": ["r²SCAN+U single point with electric field gradients (20 atoms, 192 k-points, spin-polarised): 26 s on 16 vCPUs (AMD EPYC).", "r²SCAN+U single point (20 atoms, 192 k-points, spin-polarised): 35 s on 16 vCPUs (AMD EPYC).", "Together these used 16 vCPU-minutes."]}}